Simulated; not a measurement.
{"formula": "ZnGeP2", "space_group": "I-42d", "property": "the optical frequencies, with the atoms that move in each", "method": {"name": "lattice dynamics at Γ, starting from the crystal as relaxed in rVV10", "program": "VASP 6.6.1", "run_in": "rVV10", "as_run": ["VASP calculated the vibrations at Γ from displacements in rVV10, for the relaxed crystal."], "in_general": "The harmonic frequencies at the zone centre of the primitive cell are calculated in the ground state's own method and magnetic order, for a metal or an insulator. They leave out the longitudinal shift, anharmonicity and the rest of the zone, so they can't show that a crystal is stable. Against 15 or more crystals' measurements, r²SCAN's and HSE06's highest frequency was typically 2 or 3% off, more if soft. Our DFT code gives the force constants, or VASP the forces on displaced atoms, from which our own scripts take them. The scripts impose the crystal's symmetry and the acoustic sum rule, and find the modes."}, "notes": ["VASP calculated the vibrations at Γ from displacements in rVV10, for the relaxed crystal."], "values": {"lowest_optical_vibration_at_Γ_in_cm⁻¹": 93, "highest_vibration_at_Γ_without_the_longitudinal_shift_in_cm⁻¹": 368}, "structure": {"cell": {"a": 5.525, "c": 10.902}, "sites": [["Zn", "4a", 0, 0, 0], ["Ge", "4b", 0, 0, 0.5], ["P", "8d", 0.2523, 0.25, 0.125]], "relaxed_in": "rVV10", "starting_structure": "a measured one from the Crystallography Open Database"}, "notes_on_the_results": {"notes": ["Optical vibrations at Γ in cm⁻¹, each with the element that has the largest share of its kinetic energy: 93 (×2, 62% Zn), 114 (49% Zn), 116 (65% Zn), 134 (×2, 53% Ge), 191 (×2, 53% Zn), 232 (66% Ge), 303 (100% P), 305 (100% P), 312 (×2, 81% P), 324 (74% P), 338 (100% P), 340 (×2, 74% P), 351 (×2, 72% P), 361 (86% P), 368 (83% P). In a polar crystal these are the transverse frequencies.", "Each element's frequency in cm⁻¹, if one of its atoms moved in every primitive cell, all in step, with the other atoms held, as a root mean square over sites and directions: Zn 165, Ge 208 and P 306. The root mean square of all the frequencies at Γ, with the three acoustic ones as zero, is 254 cm⁻¹."]}, "run_times": {"this_calculation": ["VASP, rVV10 forces in one displaced cell for Γ phonons, 7 runs (8 atoms, 147 k-points): 79 s to 2.3 min each on 16 vCPUs, summing to 13 min."]}}